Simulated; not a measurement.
{"formula": "BaCuScTe2S", "space_group": "Cmcm", "property": "Bader charges", "method": {"name": "r²SCAN+rVV10, with Bader's analysis of the density", "program": "our DFT code", "known_error": "In our tests on over 100 crystals, our DFT code's and VASP's mean charges of an element differed by 0.01 e in the median, and by about 0.3 e at most, in perchlorates, where our DFT code's match a calculation with all the electrons."}, "notes": ["A Bader charge is not an oxidation state: in a salt it's usually smaller, and in an alloy it also counts how the atoms share the space.", "Our own script averages the atoms' charges, and gives any maximum of the density on a bond between two like atoms of a non-metal or metalloid to those atoms.", "The values leave out spin–orbit coupling.", "The remaining notes are on the crystal's structure and ground state.", "r²SCAN+rVV10 puts Cu's and Ag's filled d levels too high, so such a compound's gap is typically 0.6 to 1.1 eV too narrow, and can close.", "With spin–orbit coupling a gap in r²SCAN+rVV10 is usually too narrow, so it needn't be nearer the real one than the gap without."], "structure": {"cell": {"a": 4.144, "b": 14.528, "c": 10.348}, "sites": [["Ba", "4c", 0, 0.2747, 0.25], ["Cu", "4c", 0, 0.5209, 0.25], ["Sc", "4a", 0, 0, 0], ["Te", "8f", 0, 0.3647, 0.5562], ["S", "4c", 0, 0.9433, 0.25]], "relaxed_in": "r²SCAN+rVV10", "starting_structure": "a calculated one from the Open Quantum Materials Database"}, "values": {"mean_charges_e": {"Ba": 1.4, "Cu": 0.32, "Sc": 1.75, "Te": -1.11, "S": -1.25}, "mean_basin_volumes_Å3": {"Ba": 26.4, "Cu": 14.2, "Sc": 11.4, "Te": 38.8, "S": 26.3}}, "ground_state": {"method": "r²SCAN+rVV10", "program": "our DFT code", "energy_above_hull_meV_per_atom": 24, "magnetic_order": "none"}, "run_times": {"this_property": ["Our DFT code, r²SCAN+rVV10 single point with Bader charges (12 atoms, 144 k-points): 42 s on 4 vCPUs (AMD EPYC)."]}}